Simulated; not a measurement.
{"formula": "Au3Zn2Al", "space_group": "Cmmm", "property": "orbital make-up of the electronic states", "method": {"name": "r²SCAN, with Löwdin's projections of the states", "program": "our DFT code", "known_error": "In our tests on 61 crystals, our DFT code and VASP agreed within 0.05 eV on a centre and 1 point on a share nine times in ten, but another choice of orbitals often changes a share by 10 to 60% of itself, and typically moves a centre by 0.1 eV, or by 0.3 for an early metal's d and 0.7 for a metal's p."}, "notes": ["Our DFT code projects the states on free atoms' orbitals, made orthogonal by Löwdin's method, and our own script averages over energy, so counts and shares are approximate.", "A shell's centre is the mean energy of the middle 80% of its filled states, over all its element's atoms, and its marks are the means around their 10% and 90% points. Its count includes its share of the bonds, so a formally empty shell has one too.", "In our tests against measurement (in arXiv:1505.05245 and arXiv:2007.11150), r²SCAN put the d states of Zn and Cd 1.6 to 3.2 eV too high.", "Energies are from the Fermi level, and states are counted down to −12 eV, or −17 for Zn 3d and Al 3p. A shell may have gaps between its marks, so its centre is a mean and needn't be a level. Weight in a distant band can pull a mark far out, and the centre too.", "Densities of states are of both spins, and are converged to about 5%, except beside narrow peaks and in dips. Those at the Fermi level are averaged over about 0.1 eV, so beside a steep edge they take in its tail.", "These states are calculated without spin–orbit coupling, which would split Au 5d."], "caution": "Some of these results are doubtful; see the notes after them.", "structure": {"cell": {"a": 4.467, "b": 13.419, "c": 3.15}, "sites": [["Au", "2a", 0, 0, 0], ["Au", "4i", 0, 0.3378, 0], ["Zn", "4j", 0, 0.1707, 0.5], ["Al", "2c", 0.5, 0, 0.5]], "relaxed_in": "r²SCAN", "starting_structure": "a calculated one from the Alexandria database"}, "values": {"filled_shells": {"Au 5d": {"electrons_per_atom": 9.7, "centre_eV": -5.58, "lower_mark_eV": -7.5, "upper_mark_eV": -4.0}, "Zn 3d": {"electrons_per_atom": 10.0, "centre_eV": -8.11, "lower_mark_eV": -8.5, "upper_mark_eV": -7.0}, "Al 3p": {"electrons_per_atom": 2.7, "centre_eV": -4.86, "lower_mark_eV": -8.9, "upper_mark_eV": -1.0}}, "states_at_the_fermi_level_per_eV_per_atom": 0.2, "mean_states_per_eV_per_atom_in_ranges_from_the_fermi_level": {"−1.5 to 0 eV": 0.24, "−0.3 to 0 eV": 0.21, "0 to 0.3 eV": 0.21, "0 to 1.5 eV": 0.25}, "shares_at_the_fermi_level_percent": {"Al 3p": 19, "Au 5d": 12, "Zn 3d": 1, "the rest": 68}, "states_at_the_fermi_level_per_eV_per_atom_of_its_element": {"Au 5d": 0.05, "Zn 3d": 0.004, "Al 3p": 0.23}}, "ground_state": {"method": "r²SCAN", "program": "our DFT code", "energy_above_hull_meV_per_atom": 39, "magnetic_order": "none"}, "notes_on_the_results": {"notes": ["Within 1.5 eV of the Fermi level the density of states, per eV and atom and averaged over about 0.1 eV, is highest (0.32) at the upper end of that range. Within 1.5 eV of the Fermi level it is lowest (0.20) at the Fermi level.", "The rest of the states lies in shells that aren't named, such as most elements' outer s, or in no orbital, as between the atoms. At the Fermi level it is so large that the named shells are a poor description. Most metals' empty p shells aren't projected on, so their neighbours' counts and shares take in part of that weight."]}, "run_times": {"this_property": ["Our DFT code, r²SCAN single point with density of states (6 atoms, 891 k-points, 5,376-point k-mesh for the density of states): 22 s on 16 vCPUs (AMD EPYC)."]}}